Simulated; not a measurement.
{"formula": "K2Li3I5", "space_group": "C2/m", "property": "orbital make-up of the electronic states", "method": {"name": "r²SCAN+rVV10, with Löwdin's projections of the states", "program": "our DFT code", "known_error": "In our tests on 61 crystals, our DFT code and VASP agreed within 0.05 eV on a centre and 1 point on a share nine times in ten, but another choice of orbitals often changes a share by 10 to 60% of itself, and typically moves a centre by 0.1 eV, or by 0.3 for an early metal's d and 0.7 for a metal's p."}, "notes": ["Our DFT code projects the states on free atoms' orbitals, made orthogonal by Löwdin's method, and our own script averages over energy, so counts and shares are approximate.", "A shell's centre is the mean energy of the middle 80% of its filled states, over all its element's atoms, and its marks are the means around their 10% and 90% points. Its count includes its share of the bonds, so a formally empty shell has one too.", "Energies are from the valence-band top, and states are counted down to −17 eV. A shell may have gaps between its marks, so its centre is a mean and needn't be a level. Weight in a distant band can pull a mark far out, and the centre too.", "The shares of the highest filled and the lowest empty state are means over any states that are degenerate with them. Those within 0.3 eV can differ, since a flatter band nearby can outweigh that state.", "These states are calculated without spin–orbit coupling, which would split I 5p.", "The remaining notes are on the crystal's structure and ground state.", "The gap of a halide in r²SCAN+rVV10 is typically 25 to 35% too narrow, by our tests.", "With spin–orbit coupling a gap in r²SCAN+rVV10 is usually too narrow, so it needn't be nearer the real one than the gap without."], "caution": "Some of these results are doubtful; see the notes after them.", "structure": {"cell": {"a": 15.347, "b": 4.528, "c": 10.942, "beta": 117.75}, "sites": [["K", "4i", 0.1762, 0, 0.7418], ["Li", "2a", 0, 0, 0], ["Li", "4i", 0.4342, 0, 0.6938], ["I", "2d", 0, 0.5, 0.5], ["I", "4i", 0.1627, 0, 0.3024], ["I", "4i", 0.3924, 0, 0.0651]], "relaxed_in": "r²SCAN+rVV10", "starting_structure": "a calculated one from the Alexandria database"}, "values": {"filled_shells": {"K 3p": {"electrons_per_atom": 6.0, "centre_eV": -12.73, "lower_mark_eV": -12.8, "upper_mark_eV": -12.7}, "I 5p": {"electrons_per_atom": 5.7, "centre_eV": -1.13, "lower_mark_eV": -2.1, "upper_mark_eV": -0.3}}, "shares_within_0.3_eV_of_the_valence_band_top_percent": {"I 5p": 99, "the rest": 1}, "shares_within_0.3_eV_of_the_conduction_band_bottom_percent": {"I 5p": 3, "the rest": 97}, "shares_of_the_highest_filled_state_percent": {"I 5p": 99, "the rest": 1}, "shares_of_the_lowest_empty_state_percent": {"the rest": 100}}, "ground_state": {"method": "r²SCAN+rVV10", "program": "our DFT code", "energy_above_hull_meV_per_atom": 3, "magnetic_order": "none"}, "notes_on_the_results": {"notes": ["The highest energy at which K 3p holds most of the states is −12.65 eV, and the next band begins 1.05 eV above that.", "The rest of the states lies in shells that aren't named, such as most elements' outer s, or in no orbital, as between the atoms. At the conduction-band bottom it is so large that the named shells are a poor description. Most metals' empty p shells aren't projected on, so their neighbours' counts and shares take in part of that weight."]}, "run_times": {"this_property": ["Our DFT code, r²SCAN+rVV10 single point with density of states (10 atoms, 6×6×6 k-mesh, 13×13×13 k-mesh for the density of states): 90 s on 16 vCPUs (Intel Xeon)."]}}